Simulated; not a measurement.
{"formula": "K3Ag3As2", "space_group": "R-3m", "property": "doping limits", "method": {"name": "r²SCAN+rVV10 supercells of the charged native defects, at one k-point, corrected for their size, and set against HSE06's band edges", "program": "VASP 6.6.1, with our DFT code for the band edges and the permittivity, and pydefect 0.10.1 for the correction", "known_error": "Where two crystals' limits differed by 0.75 eV or more, the one with the lower value had reached the higher measured carrier density in 26 of 26 p-type pairs, mostly against three oxides, and 36 of 47 n-type ones, and in wide gaps the limits can be too hopeful by 0.7 eV or more."}, "notes": ["The limits are from vacancies of K, Ag and As; interstitial K, Ag and As; the antisites As on K, As on Ag, K on As and Ag on As. Net charges are in brackets, with any spin. With its electrons paired, each is taken at its usual charges, or, if it has none, at growing charges of both signs, up to one that is too great for it, and beyond 4 only as far as its ions' full charges lead. Unpaired electrons are tried where one of those states has a level for them. A listed state needn't be the defect's stable one anywhere in the gap, and at a high charge may include carriers that the host traps beside it. The supercell has 48 atoms, and its images lie 11.5 Å apart. There, at one mean-value k-point, away from Γ, VASP relaxed 95 defect structures with PBEsol, and then, with r²SCAN+rVV10, each defect's best at each charge that it held. A relaxation stops, often at its first step in the second functional, once it is predicted to gain under 4 meV more in the first or 8 meV in the second, and that gain is counted. One that runs out of steps may have up to 50 meV left. The size correction (after Kumagai and Oba) uses a static permittivity of 11.6 to 11.9 by axis.", "A limit is the Fermi level at which the first of these native defects costs nothing, and says nothing of whether a dopant dissolves or is shallow.", "The remaining notes are on the crystal's structure and ground state.", "The gap in r²SCAN+rVV10 is typically 20 to 30% too narrow, by our tests."], "values": {"host_band_gap_eV": 1.64, "p_type_limit_above_valence_band_eV": -0.62, "n_type_limit_below_conduction_band_eV": -0.33, "growth_for_these_limits": "the best for each doping", "are_only_lower_bounds": true}, "structure": {"cell": {"a": 5.909, "c": 21.313}, "sites": [["K", "3a", 0, 0, 0], ["K", "6c", 0, 0, 0.4089], ["Ag", "9d", 0.5, 0, 0.5], ["As", "6c", 0, 0, 0.2557]], "relaxed_in": "r²SCAN+rVV10", "starting_structure": "a measured one from the Crystallography Open Database"}, "ground_state": {"method": "r²SCAN+rVV10", "program": "our DFT code", "energy_above_hull_meV_per_atom": 0, "magnetic_order": "none"}, "notes_on_the_results": {"notes": ["Aligned by the mean electrostatic potential, HSE06's valence-band top lies 0.26 eV below r²SCAN+rVV10's, and its conduction-band bottom 0.10 eV above r²SCAN+rVV10's, whose gap is 1.28 eV with the supercell's settings. The chemical potentials are bounded by the crystal's competing phases, calculated in our DFT code with r²SCAN+rVV10 at 0 K. Any lower form of its own formula is ignored.", "p-type limit: −0.62 eV, counted from the valence-band top into the gap, and so inside the band. Only with the Fermi level there would As on Ag (2+) and Ag on As (2+) cost nothing. This is in the growth that favours p-type doping most, with chemical potentials, counted from the elements at 0 K, of −0.62 eV for K, −0.11 eV for Ag and −0.59 eV for As, in equilibrium with solid K₂AgAs from the Materials Project.", "In that growth, with the Fermi level at the valence-band top, the formation energies, in the order in which the donors would pin it, are 1.25 eV for As on Ag (2+), 1.25 eV for Ag on As (2+), 1.38 eV for K on As (2+), 3.26 eV for As on K (4+), 0.82 eV for interstitial K (+), 2.47 eV for As on K (3+, spin 1/2), 0.83 eV for the As vacancy (+), 2.49 eV for interstitial As (3+), 0.83 eV for interstitial Ag (+), 1.84 eV for As on K (2+), 1.98 eV for interstitial As (2+, spin 1/2), 1.37 eV for As on Ag (+, spin 1/2), 1.67 eV for Ag on As (+, spin 1/2), 2.05 eV for interstitial As (+, spin 1), 2.15 eV for As on K (+, spin 1/2) and 2.45 eV for K on As (+, spin 1/2). Where a defect costs more at a greater charge, by these energies it never takes that charge with the Fermi level in the gap. As on Ag (2+) has 2 As at 2.44 Å and 2 Ag at 2.65 to 2.70 Å, where Ag had 2 As at 2.55 Å and 4 Ag at 2.95 Å (of which 2 Ag are now 3.38 to 3.54 Å away), and lies 0.8 Å off the site.", "n-type limit: −0.33 eV, counted from the conduction-band bottom into the gap, and so inside the band. Only with the Fermi level there would the K vacancy (−) cost nothing. This is in the growth that favours n-type doping most, with chemical potentials, counted from the elements at 0 K, of −0.51 eV for K, 0.00 eV for Ag and −0.92 eV for As, in equilibrium with elemental Ag and solid K₂AgAs from the Materials Project.", "In that growth, with the Fermi level at the conduction-band bottom, the formation energies, in the order in which the acceptors would pin it, are 0.33 eV for the K vacancy (−), 0.42 eV for the Ag vacancy (−), 3.59 eV for As on K (4−), 2.85 eV for As on K (3−, spin 1/2), 2.17 eV for As on K (2−), 3.45 eV for the As vacancy (3−), 3.81 eV for Ag on As (3−, spin 1/2), 5.36 eV for Ag on As (4−), 2.78 eV for the As vacancy (2−, spin 1/2), 2.79 eV for Ag on As (2−), 4.25 eV for interstitial As (3−), 3.47 eV for interstitial As (2−, spin 1/2), 7.23 eV for K on As (4−), 5.87 eV for K on As (3−, spin 1/2), 2.10 eV for interstitial As (−), 4.32 eV for K on As (2−), 2.23 eV for the As vacancy (−), 2.33 eV for Ag on As (−, spin 1/2), 2.35 eV for As on K (−, spin 1/2) and 3.76 eV for K on As (−, spin 1/2). Where a defect costs more at a greater charge, by these energies it never takes that charge with the Fermi level in the gap. Around the K vacancy (−), its 6 nearest K (at first 3.77 Å away) move about 0.25 Å inwards, its 6 nearest As (at first 3.79 Å away) move about 0.05 Å outwards, and its 6 nearest Ag (at first 3.94 Å away) move about 0.05 Å outwards.", "The As vacancy (3+), the As vacancy (2+), As on Ag (4+), As on Ag (3+), K on As (4+), K on As (3+), Ag on As (4+) and Ag on As (3+) are left out, since each doesn't hold that charge here, and takes electrons from the valence band or from distant atoms. Whether a defect holds a charge was tested only in PBEsol or r²SCAN, so a state that is left out might be held with the Fermi level between r²SCAN's band edge and HSE06's. The p-type limit lies beyond r²SCAN's own band edge, so such a state could pin the Fermi level sooner. Ag on K wasn't calculated, being neutral at the ions' usual charges. But such an added ion may take another charge, so a limit may be too hopeful. A hole or an electron in a wide orbital that is made of a band's own states is taken to move with that band's edge from r²SCAN to HSE06. The formation energies above include that change, which is 0.52 eV for As on K (4+), 0.26 eV for As on K (3+, spin 1/2), 0.62 eV for K on As (4−), 0.51 eV for K on As (3−, spin 1/2), 0.62 eV for Ag on As (4−) and 0.21 eV for Ag on As (3−, spin 1/2)."]}, "run_times": {"this_property": ["Our DFT code, r²SCAN single point, 2 runs (8 atoms): 6 s (50 k-points) and 6 s (196 k-points) on 4 vCPUs (AMD EPYC).", "Our DFT code, r²SCAN single point with band energies, 2 runs (8 atoms, 50 k-points): 4 s (bands at 12 k-points) and 7 s (bands at 48 k-points) on 4 vCPUs (AMD EPYC).", "Our DFT code, HSE06 single point with band energies (8 atoms, 108 k-points, bands at 2 k-points): 78 s on 16 vCPUs (AMD EPYC).", "Our DFT code, r²SCAN single point with band energies (8 atoms, 108 k-points, bands at 4 k-points): 8 s on 4 vCPUs (AMD EPYC).", "Our DFT code, r²SCAN DFPT Γ-point phonons, permittivity and Born charges with their ground state (8 atoms, 128 k-points, further k-points of its own for the field's response): 62 s on 16 vCPUs (AMD EPYC).", "pydefect, finite-size charge corrections, 138 runs: 2 to 4 s each on 4 vCPUs, summing to 5.0 min.", "Its runs, timed or not, include those on the perfect crystal, and any on an element, but not those behind its hull of competing phases."]}}